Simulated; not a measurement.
{"formula": "FeAl2B2", "space_group": "P4/mbm", "property": "magnetic moments under pressure", "method": {"name": "r²SCAN, from cells of slightly less and more volume with the shape and atoms relaxed, at 0 K", "program": "dft", "known_error": "In our tests of r²SCAN on three strongly magnetic metals, the net moment's fall with pressure was within 12% of the measured one in two of them, but three times too small in YFe₂, and in 29 crystals whose d ln m/d ln V was 1 or more, another meta-GGA found no magnetic order in half, and typically differed by a factor of two in the rest."}, "notes": ["The remaining notes are on the crystal's structure and ground state.", "r²SCAN puts the magnetic metals Cr, Fe and Co too low in energy beside many of their compounds, so one that has been made can seem unstable, most of all where that element is among its competing phases.", "r²SCAN can give a metal moments that are too large, or that the real one lacks, and can choose the wrong order."], "caution": "The crystal's structure or ground state is in some doubt; see the notes after the results.", "values": {"log_moment_slope_with_log_volume": 7.01, "hydrostatic_bulk_modulus_GPa": 194}, "structure": {"cell": {"a": 5.497, "c": 3.153}, "sites": [["Fe", "2a", 0, 0, 0], ["Al", "4h", 0.1855, 0.6855, 0.5], ["B", "4g", 0.3906, 0.8906, 0]], "relaxed_in": "r²SCAN", "starting_structure": "a calculated one from the Alexandria database"}, "ground_state": {"method": "r²SCAN", "program": "dft", "energy_above_hull_meV_per_atom": 68, "magnetic_order": "antiferromagnetic", "kind_of_order_is_decided_in_this_method": false}, "notes_on_the_results": {"notes": ["With 2% less and more volume (steps of 0.02 in ln V), and the shape and atoms relaxed, in the same magnetic order, the pressure changes by +4.06 and −3.71 GPa, which is a bulk modulus of 194 GPa. Each 1% of volume changes a by 0.29% and c by 0.41%.", "The integral of the spin density's size, which is 0.18 μB per atom, changes by −13.54% when squeezed and by +14.49% when stretched, so d ln m/d ln V is 7.01.", "The remaining notes are on the crystal's structure and ground state.", "The magnetic order is undecided, since the lowest states are too close to rank with confidence."]}, "run_times": {"this_property": ["r²SCAN relaxation in a fixed cell, 5 runs (10 atoms, 900 k-points, spin-polarised): from 10 s (1 step) to 24 s (4 steps) on 16 vCPUs (AMD EPYC), summing to 88 s."]}}